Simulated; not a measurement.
{"formula": "Pb5Zr3Ti2O15", "space_group": "Cmm2", "property": "band gap under pressure", "method": {"name": "r²SCAN, from cells of slightly less and more volume with the shape and atoms relaxed, at 0 K", "program": "dft", "known_error": "In our tests of r²SCAN on nine mostly stiff crystals without moments, the gap's dE/d ln V was on average 1.0 eV from the measured one and its dE/dP 7 meV per GPa, though a soft crystal's error per GPa can be many times that."}, "notes": ["The slopes leave out spin–orbit coupling, which can change them.", "The remaining notes are on the crystal's structure and ground state.", "The gap in r²SCAN is typically 20 to 30% too narrow, by our tests."], "caution": "Some of these results are doubtful; see the notes after them.", "values": {"gap_slope_with_pressure_meV_per_GPa": -6.4, "gap_slope_with_log_volume_eV": 0.68, "least_direct_gap_slope_with_log_volume_eV": 2.38, "hydrostatic_bulk_modulus_GPa": 106}, "structure": {"cell": {"a": 5.692, "b": 28.484, "c": 4.302}, "sites": [["Pb", "2a", 0, 0, 0], ["Pb", "4e", 0, 0.2032, 0.0131], ["Pb", "4e", 0, 0.3966, 0.0047], ["Zr", "2b", 0, 0.5, 0.5668], ["Zr", "4e", 0, 0.1037, 0.5698], ["Ti", "4e", 0, 0.2977, 0.5634], ["O", "2b", 0, 0.5, 0.1096], ["O", "4c", 0.25, 0.25, 0.6586], ["O", "4e", 0, 0.1043, 0.1116], ["O", "4e", 0, 0.2967, 0.1571], ["O", "8f", 0.2369, 0.3457, 0.6532], ["O", "8f", 0.2477, 0.0516, 0.6505]], "relaxed_in": "r²SCAN", "starting_structure": "a calculated one from the Alexandria database"}, "ground_state": {"method": "r²SCAN", "program": "dft", "energy_above_hull_meV_per_atom": 31, "band_gap_eV": 2.6, "band_gap_with_spin_orbit_eV": 2.53, "magnetic_order": "none"}, "notes_on_the_results": {"notes": ["With 2% less and more volume (steps of 0.02 in ln V), and the shape and atoms relaxed, the pressure changes by +2.37 and −1.86 GPa, which is a bulk modulus of 106 GPa. Each 1% of volume changes a by 0.13%, b by 0.13% and c by 0.74%.", "The r²SCAN gap changes by −13 meV when squeezed and by +14 meV when stretched, so dE/d ln V is 0.68 eV and dE/dP is −6.4 meV per GPa.", "The least direct gap changes by −49 meV when squeezed and by +46 meV when stretched, so its dE/d ln V is 2.38 eV and its dE/dP is −22.5 meV per GPa.", "Its elastic constants didn't settle whether the structure is mechanically stable, and these results are for it with its symmetry kept.", "A slope of under 1 eV in the volume is within the method's error, so even its sign is unsure."]}, "run_times": {"this_property": ["r²SCAN relaxation in a fixed cell, 8 runs (25 atoms, 112 k-points): from 39 s (4 steps) to 80 s (8 steps) on 16 vCPUs (AMD EPYC), summing to 7.5 min.", "r²SCAN single point with band energies, 3 runs (25 atoms, 30 k-points, bands at 40 k-points): 14 to 22 s each on 16 vCPUs (AMD EPYC), summing to 57 s.", "Together these used 2.3 vCPU-hours."]}}